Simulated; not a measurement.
{"formula": "Y5RhAg4", "space_group": "P4/mmm", "property": "optical response and colour of a metal", "method": {"name": "r²SCAN", "program": "dft", "known_error": "In our tests on 21 metals, its reflectance near 633 nm missed the measured one by 4 percentage points in the median, but by 19 to 28 in copper, TiN and AuAl₂, and in an earlier test by 38 in VN."}, "notes": ["The spectrum is that of independent particles, without local fields or spin–orbit coupling. The free electrons' damping isn't calculated, but taken as 0.1 eV. The transitions between bands are smeared by 0.1 eV, and their lifetimes, which would smooth peaks and dips, are left out.", "A reflectance is a flat surface's at normal incidence, and the colour is that of its mirror reflection in daylight. They and ε are means over polarisations. The film is free-standing and has that mean ε, and the sunlight is AM1.5G. The sphere is far smaller than the wavelength, and a value for a range is a mean over photon energy.", "r²SCAN puts the filled d bands of Ag too high, so any transitions from them begin too low, in a true metal by some tenths of an eV.", "The lowest plasmon is taken as the first energy at which ε₁ rises through zero with an ε₂ under 2, or under 5 if that zero is sharp. The strongest peak of energy loss can lie far higher. Over 8 eV ε₁ often grazes zero, so the plasmon can be many eV wide, and another zero could have counted. Its energy hasn't been tested against measurement."], "structure": {"cell": {"a": 3.559, "c": 18.147}, "sites": [["Y", "1a", 0, 0, 0], ["Y", "2g", 0, 0, 0.2044], ["Y", "2g", 0, 0, 0.4097], ["Rh", "1d", 0.5, 0.5, 0.5], ["Ag", "2h", 0.5, 0.5, 0.1013], ["Ag", "2h", 0.5, 0.5, 0.3064]], "relaxed_in": "r²SCAN", "starting_structure": "a calculated one from the Alexandria database"}, "values": {"unscreened_plasma_energy_of_free_electrons_eV": 4.58, "least_unscreened_plasma_energy_over_polarisations_eV": 3.95, "polarisation_of_plasmon_and_onset": "across c", "lowest_plasmon_eV": 11.59, "interband_onset_eV": null, "reflectance_percent": {"450 nm": 36, "550 nm": 39, "633 nm": 49, "650 nm": 53}, "permittivity_at_633_nm": {"ε1": -3.4, "ε2": 6.4}, "interband_ε2": {"0.5 eV": 72, "0.75 eV": 38, "1 eV": 19, "1.25 eV": 9.2, "1.5 eV": 6.7, "2 eV": 6.3, "3 eV": 6.5, "5 eV": 7.2}, "plasmonic_quality_−ε1/ε2_at_633_nm": 0.52, "colour_CIELAB": {"L*": 70, "a*": 6, "b*": 6, "C*": 9}, "sunlight_absorbed_by_an_opaque_piece_percent": 38, "daylight_through_a_10_nm_film_percent": 52, "width_of_hyperbolic_range_eV": 0.0, "absorption_of_a_small_sphere_in_water_um2_per_um3": {"400 to 700 nm": 31, "700 to 1350 nm": 7.7}, "mean_interband_ε2_from_800_to_2500_nm": 25}, "ground_state": {"method": "r²SCAN", "program": "dft", "energy_above_hull_meV_per_atom": 8, "magnetic_order": "none"}, "notes_on_the_results": {"notes": ["The free electrons' plasma energy is 4.58 eV (4.9 across c and 3.9 along c). The plasmon is given for light polarised across c, where the crystal conducts best. That polarisation's ε₁ first rises through zero at 2.32 eV, but with an ε₂ of 6.8 that is too damped to count as a plasmon. The lowest zero that is sharp, or has little loss, is the plasmon at 11.59 eV.", "Up to 8 eV, the mean ε₂ of the transitions between bands has a local peak of 8.2 at 4.2 eV. For light polarised across c, the ε₂ of the transitions between bands is already over 1 at 0.3 eV, the lowest energy that is looked at, so no onset is given. A clear window, in which it stays under 1 just above the plasmon, is looked for only where the plasmon lies under 5 eV.", "At 633 nm, depending on the polarisation, it reflects 46% across c and 54% along c, a contrast of 8 points.", "Between 0.5 and 5 eV, a small sphere of it in water absorbs with its most prominent peak at 3.12 eV, where its cross-section for each volume is 35 μm² per μm³ and ε is 1.1 + 5.2i. By 5 eV that cross-section has risen further, to 59. The sphere's plasmon needs ε₁ near −3.5 and a small ε₂.", "From 5.16 eV to 6.12 eV, ε₁ is negative for one polarisation and positive for another, and that is the widest of several such stretches. But to count as hyperbolic it has to be larger in size than ε₂ in both, and no such range is 0.05 eV wide. Within that stretch it comes nearest at 5.55 eV, where ε is −0.61 + 6.4i across c and 0.57 + 6.1i along c."]}, "run_times": {"this_property": ["r²SCAN single point with independent-particle optics (10 atoms, 288 k-points, 173 bands, k·p interpolation between the k-points): 2.5 min on 4 vCPUs (AMD EPYC)."]}}